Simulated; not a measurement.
{"formula": "CdCN2", "space_group": "R-3m", "property": "shifts of the vibrations at Γ with pressure", "method": {"name": "harmonic modes at Γ, from force constants by perturbation theory in r²SCAN, in cells with 2% less and more volume, with the shape and atoms relaxed", "program": "The DFT code, with our own scripts for the modes and their slopes", "known_error": "In our tests on 14 insulators without moments, half of 62 measured slopes, all under 10 cm⁻¹ per GPa, were met within 0.4, and nine in ten within 1.1."}, "notes": ["A Grüneisen parameter is −d ln ν/d ln V, and a slope is that times the frequency over the bulk modulus, both at zero pressure and 0 K.", "Polar modes are taken at their transverse frequencies.", "In our tests, two codes' Grüneisen parameters differed by up to 0.15 for lines above 170 cm⁻¹, and mostly by up to 0.4 for those from 90 to 150, and none under 90 was compared.", "The remaining notes are on the crystal's structure and ground state.", "The gap in r²SCAN is typically 20 to 30% too narrow, by our tests."], "structure": {"cell": {"a": 3.547, "c": 14.549}, "sites": [["Cd", "3a", 0, 0, 0], ["C", "3b", 0, 0, 0.5], ["N", "6c", 0, 0, 0.4156]], "relaxed_in": "r²SCAN", "starting_structure": "a measured one from the Crystallography Open Database"}, "values": {"highest_mode_slope_cm-1_per_GPa": 9.0, "highest_mode_gruneisen_parameter": 0.4, "least_gruneisen_parameter_of_modes_from_50_cm-1": -0.1, "modes": [{"frequency_cm-1": 194, "symmetry": "Eu", "allowed_in": "infrared", "gruneisen_parameter": 2.92, "slope_cm-1_per_GPa": 6.2, "kinetic_energy_and_motion": "N 46%, C 27%, Cd 26%; shifts CN₂ groups"}, {"frequency_cm-1": 211, "symmetry": "A2u", "allowed_in": "infrared", "gruneisen_parameter": 2.44, "slope_cm-1_per_GPa": 5.6, "kinetic_energy_and_motion": "N 55%, Cd 26%, C 19%; shifts CN₂ groups"}, {"frequency_cm-1": 214, "symmetry": "Eg", "allowed_in": "Raman", "gruneisen_parameter": 1.38, "slope_cm-1_per_GPa": 3.2, "kinetic_energy_and_motion": "N 100%; turns CN₂ groups"}, {"frequency_cm-1": 654, "symmetry": "Eu", "allowed_in": "infrared", "gruneisen_parameter": -0.1, "slope_cm-1_per_GPa": -0.7, "kinetic_energy_and_motion": "C 65%, N 35%; bends CN₂ groups"}, {"frequency_cm-1": 1316, "symmetry": "A1g", "allowed_in": "Raman", "gruneisen_parameter": 0.33, "slope_cm-1_per_GPa": 4.8, "kinetic_energy_and_motion": "N 100%; stretches C–N symmetrically"}, {"frequency_cm-1": 2041, "symmetry": "A2u", "allowed_in": "infrared", "gruneisen_parameter": 0.4, "slope_cm-1_per_GPa": 9.0, "kinetic_energy_and_motion": "C 73%, N 26%; stretches C–N antisymmetrically"}], "bulk_modulus_GPa": 91, "percent_change_of_axes_for_1_percent_of_volume": {"a": 0.47, "c": 0.05}}, "ground_state": {"method": "r²SCAN", "program": "dft", "energy_above_hull_meV_per_atom": 0, "magnetic_order": "none"}, "notes_on_the_results": {"notes": ["A separate calculation of its harmonic spectrum, by frozen waves, found no imaginary mode at its own wavevectors."]}, "run_times": {"this_property": ["r²SCAN relaxation in a fixed cell, 5 runs (4 atoms, 864 k-points): from 8 s to 10 s (both of those: 2 steps) on 4 vCPUs (AMD EPYC), summing to 43 s.", "r²SCAN DFPT Γ-point phonons with their ground state, 3 runs (4 atoms, 320 k-points): 12 to 13 s each on 4 vCPUs (AMD EPYC), summing to 37 s.", "Together these used 5.3 vCPU-minutes."]}}